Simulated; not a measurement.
{"material": "A free film of polar orthorhombic (Pca2₁) Hf0.5Zr0.5O2 with (100) faces, 6 layers of cations thick, in a 1×2 cell, at its crystal's own lattice, bare, doped with 1 × (2 Nd for Hf and 1 O vacancy) in the cell", "series": ["A free film of polar orthorhombic (Pca2₁) Hf0.5Zr0.5O2 with (100) faces, 6 layers of cations thick, in a 1×2 cell, at its crystal's own lattice, bare, doped with 1 × (a dopant's neutral group) in the cell. What changes is the dopant.", "A free film of Hf0.5Zr0.5O2, 6 layers of cations thick, with 4 in each, at its crystal's own lattice, doped with 1 × (2 Nd for Hf and 1 O vacancy) in the cell. What changes is the phase and its face.", "A free film of a compound in the phase polar orthorhombic (Pca2₁) with (100) faces, 6 layers of cations thick, in a 1×2 cell, at its crystal's own lattice, bare, doped with 1 × (2 Nd for the host's cation and 1 O vacancy) in the cell. What changes is the compound."], "method": "Plane-wave PAW DFT in VASP 6.6.1, with static nuclei and a 600 eV cutoff, on a neutral periodic film of Zr12Hf10Nd2O47 with 14 Å of vacuum and a dipole correction. It was cut from the crystal's r²SCAN+rVV10 structure (indexed on a cell of 5.248, 5.039 and 5.061 Å at 90.0°, 90.2° and 90.0°), with a face of 5.039 × 10.123 Å at 90.0°. Hf and Zr fill alternate planes, which cross the film. The 4f shell of Nd is held in the core. Energies are on a 2×1 k-mesh that is shifted off Γ. Levels are on a 2×1 one with Γ, which can miss a band's edge, and so are HSE06's energies, as differences from r²SCAN+rVV10's. One-shot HSE06 is HSE06's energy and levels on r²SCAN+rVV10's orbitals, without self-consistency. There is no vibrational energy, substrate or electrode. The cell has 24 cation sites, 4 in each layer, so the dopants aren't dilute. At each depth the learned potential PET-MAD, with an electrostatic term of ours, searched their sites and surroundings, from the undoped film's r²SCAN+rVV10 structure. The dopants stay in the named layers of cations, or for an anion beside them, and anything that only balances their charge may lie about a layer further. The middle is only 2 layers under a face's, so it isn't the bulk. It is both central layers, which dopants may share, so the sign of the vacuum's step there can depend on which the search took. A dopant may also take a Zr's place, and that Zr then takes a nearby Hf's in its layer. r²SCAN+rVV10 relaxed the lowest few, with every atom free and steps from PET-MAD, and the other functionals' values are single points on the lowest that keeps the phase, or failing that the lowest. For the solution energy the undoped film takes up 2 cations of hexagonal Nd2O3 and gives off 2 cations of monoclinic HfO2. By our own mark, a doped film keeps its phase if the bonds of the half of its cations that lie furthest from the dopants are, as vectors, within 0.16 Å of the undoped film's on average.", "known_errors": ["r²SCAN+rVV10's segregation energies, against 4 estimated from annealed surfaces (Y in ZrO2 and Al2O3, Ca in MgO and Mg in Al2O3): 143% off on average (our mark is 50%), and 3 are too large in size; 4 of 4 have the right sign. This missed our marks. Their trends across dopants, and the solution energies, are unchecked.", "The crystals' ionisation energies in HSE06, one-shot or self-consistent, against 9 from photoemission on oxides and GaN: 7% off on average (our mark is 10%), and 3 are too large in size; the changes between them are 71% off (mark 50%), and 24 of 27 go the right way. This missed our marks.", "A search with twice the effort, from another seed, found a lower form, by over 0.05 eV a cell, in 3 of 35 of the dopants' depths that keep their phase. The largest gain was 1.05 eV a cell, or 70% of their mean solution energy.", "In PBEsol, Quantum ESPRESSO's energies for each area differ from VASP's by 1.1% on average, in 82 of our bare films.", "On average over the 306 of our bare Hf0.5Zr0.5O2 films that had both, one-shot HSE06 differs from self-consistent HSE06 by 0.2% in the energy for each area, +0.05 eV (+0.6%) in the ionisation energy and +0.13 eV (+2.4%) in the gap.", "A dopant's own empty level may be further off. One-shot gaps are wider than self-consistent ones by 10% in TiO2, 32% in CeO2, and within 5% of them in our other compounds that had both.", "A doped film often has several nearly tied forms, and which is lowest can change the vacuum's step by 1 eV, or as much as its whole size."], "doubts": ["Some of these results are doubtful; see the notes after them."], "thickness_at_the_crystal's_density_nm": 1.57, "segregation_energy_eV_per_Nd": {"about": "The film's energy with the dopants there, over that with them in its middle.", "in the top layer": {"r²SCAN+rVV10": -0.952, "r²SCAN": -0.914, "PBEsol": -0.828, "LDA": -0.863, "one-shot HSE06": -0.862, "methods_agree_on_the_sign": "yes"}, "in the second layer": {"r²SCAN+rVV10": -0.623, "r²SCAN": -0.634, "PBEsol": -0.67, "LDA": -0.675, "one-shot HSE06": -0.718, "methods_agree_on_the_sign": "yes"}}, "about_the_edges": "Against the vacuum beside each face. The film's own edges are its last filled and first empty levels, wherever in the film they lie.", "the_undoped_film's_own_edges_eV": {"r²SCAN+rVV10": {"top": {"ionisation_energy": 7.39, "electron_affinity": 3.5}, "bottom": {"ionisation_energy": 7.58, "electron_affinity": 3.69}, "gap": 3.89}, "one-shot HSE06": {"top": {"ionisation_energy": 8.16, "electron_affinity": 3.04}, "bottom": {"ionisation_energy": 8.35, "electron_affinity": 3.23}, "gap": 5.12}}, "about_the_sites": "Coordinations are Hoppe's effective ones, with their weighted bond lengths, and charges are Bader's. A vacancy's place is the undoped film's O site that is left over when the others are paired with the doped film's anions. Those often move so that two or more sites share the vacancy, and another of them, a few Å away, could then as well have been given.", "with_the_dopants": {"in the top layer": {"search": "PET-MAD relaxed 807 starts, of which 208 left the phase, and r²SCAN+rVV10 relaxed 4. Of PET-MAD's starts, 11 came from the forms that like dopants or hosts take. The others ended -0.46 (out of the phase), -0.43 (out of the phase) and +0.12 eV from this one.", "r²SCAN+rVV10_change_in_the_bonds_far_from_them_A": 0.04, "that_change_in_each_layer_from_the_top_A": [0.99, 0.42, 0.17, 0.05, 0.03, 0.02], "solution_energy_eV_per_Nd": {"r²SCAN+rVV10": -0.212, "r²SCAN": -0.185, "PBEsol": -0.227, "LDA": -0.308, "one-shot HSE06": -0.191, "methods_agree_on_the_sign": "yes"}, "change_from_the_undoped_film_in_the_top's_vacuum_over_the_bottom's_eV": {"r²SCAN+rVV10": -1.69, "r²SCAN": -1.7, "PBEsol": -1.63, "LDA": -1.63}, "the_film's_own_edges_eV": {"r²SCAN+rVV10": {"top": {"ionisation_energy": 5.7, "electron_affinity": 2.05}, "bottom": {"ionisation_energy": 7.59, "electron_affinity": 3.93}, "gap": 3.65}, "one-shot HSE06": {"top": {"ionisation_energy": 6.48, "electron_affinity": 1.94}, "bottom": {"ionisation_energy": 8.36, "electron_affinity": 3.82}, "gap": 4.54}}, "r²SCAN+rVV10_sites": [{"what": "Nd", "depth_under_the_top_layer_A": 0.05, "coordination": 5.7, "bond_A": 2.374, "bader_charge_e": 2.16}, {"what": "Nd", "depth_under_the_top_layer_A": -0.49, "distances_to_those_before_A": [4.34], "coordination": 4.6, "bond_A": 2.322, "bader_charge_e": 2.14}, {"what": "O vacancy", "depth_under_the_top_layer_A": -0.95, "distances_to_those_before_A": [2.1, 2.72]}]}, "in the second layer": {"search": "PET-MAD relaxed 809 starts, of which 111 left the phase, and r²SCAN+rVV10 relaxed 5. Of PET-MAD's starts, 13 came from the forms that like dopants or hosts take. The others ended +0.82 (out of the phase), +1.16, +1.21 and +1.23 eV from this one.", "r²SCAN+rVV10_change_in_the_bonds_far_from_them_A": 0.02, "that_change_in_each_layer_from_the_top_A": [0.99, 0.56, 0.12, 0.04, 0.01, 0.01], "solution_energy_eV_per_Nd": {"r²SCAN+rVV10": 0.117, "r²SCAN": 0.095, "PBEsol": -0.069, "LDA": -0.12, "one-shot HSE06": -0.048, "methods_agree_on_the_sign": "no"}, "change_from_the_undoped_film_in_the_top's_vacuum_over_the_bottom's_eV": {"r²SCAN+rVV10": -0.02, "r²SCAN": -0.02, "PBEsol": -0.02, "LDA": -0.02}, "the_film's_own_edges_eV": {"r²SCAN+rVV10": {"top": {"ionisation_energy": 7.37, "electron_affinity": 3.4}, "bottom": {"ionisation_energy": 7.59, "electron_affinity": 3.62}, "gap": 3.97}, "one-shot HSE06": {"top": {"ionisation_energy": 8.14, "electron_affinity": 2.99}, "bottom": {"ionisation_energy": 8.36, "electron_affinity": 3.21}, "gap": 5.15}}, "r²SCAN+rVV10_sites": [{"what": "Nd", "depth_under_the_top_layer_A": 2.46, "coordination": 6.7, "bond_A": 2.373, "bader_charge_e": 2.2}, {"what": "Nd", "depth_under_the_top_layer_A": 2.59, "distances_to_those_before_A": [4.73], "coordination": 5.8, "bond_A": 2.361, "bader_charge_e": 2.15}, {"what": "O vacancy", "depth_under_the_top_layer_A": 1.16, "distances_to_those_before_A": [4.2, 2.32]}]}, "in the middle": {"search": "PET-MAD relaxed 881 starts, of which 473 left the phase, and r²SCAN+rVV10 relaxed 6. Of PET-MAD's starts, 15 came from the forms that like dopants or hosts take. The others ended -0.35 (out of the phase), -0.20 (out of the phase), +0.16, +0.17 and +0.44 eV from this one.", "r²SCAN+rVV10_change_in_the_bonds_far_from_them_A": 0.09, "that_change_in_each_layer_from_the_top_A": [0.03, 0.05, 0.15, 0.54, 0.54, 0.21], "solution_energy_eV_per_Nd": {"r²SCAN+rVV10": 0.74, "r²SCAN": 0.729, "PBEsol": 0.601, "LDA": 0.555, "one-shot HSE06": 0.671, "methods_agree_on_the_sign": "yes"}, "change_from_the_undoped_film_in_the_top's_vacuum_over_the_bottom's_eV": {"r²SCAN+rVV10": 0.53, "r²SCAN": 0.53, "PBEsol": 0.47, "LDA": 0.48}, "the_film's_own_edges_eV": {"r²SCAN+rVV10": {"top": {"ionisation_energy": 7.64, "electron_affinity": 3.89}, "bottom": {"ionisation_energy": 7.3, "electron_affinity": 3.55}, "gap": 3.75}, "one-shot HSE06": {"top": {"ionisation_energy": 8.41, "electron_affinity": 3.53}, "bottom": {"ionisation_energy": 8.07, "electron_affinity": 3.19}, "gap": 4.88}}, "r²SCAN+rVV10_sites": [{"what": "Nd", "depth_under_the_top_layer_A": 8.01, "coordination": 7.3, "bond_A": 2.383, "bader_charge_e": 2.15}, {"what": "Nd", "depth_under_the_top_layer_A": 7.93, "distances_to_those_before_A": [5.05], "coordination": 7.3, "bond_A": 2.4, "bader_charge_e": 2.14}, {"what": "O vacancy", "depth_under_the_top_layer_A": 8.77, "distances_to_those_before_A": [4.6, 1.98]}]}}, "r²SCAN+rVV10_structure_with_the_dopants_in_the_top_layer": {"cell_A": [[5.039, 0.0, 0.0], [0.0, 10.123, 0.0], [0.0, 0.0, 29.6]], "fractional_positions": {"O": "0.8144 0.7790 0.7637; 0.3276 0.2770 0.7496; 0.3415 0.9497 0.7412; 0.8635 0.1010 0.7247; 0.9620 0.5513 0.7060; 0.4996 0.7581 0.6810; 0.9960 0.8077 0.6715; 0.5120 0.4916 0.6674; 0.5052 0.2441 0.6668; 0.0090 0.2644 0.6615; 0.5328 0.0045 0.6610; 0.0814 0.0302 0.6100; 0.0529 0.5438 0.6094; 0.5682 0.7308 0.5931; 0.5066 0.2390 0.5831; 0.5410 0.9872 0.5768; 0.4980 0.4789 0.5738; 0.0106 0.2635 0.5709; 0.0802 0.7893 0.5694; 0.9429 0.5278 0.5162; 0.9368 0.0272 0.5153; 0.4683 0.7262 0.5024; 0.4465 0.2263 0.4985; 0.4677 0.9770 0.4902; 0.4740 0.4772 0.4860; 0.9435 0.7732 0.4782; 0.9299 0.2751 0.4756; 0.0535 0.0248 0.4254; 0.0494 0.5240 0.4245; 0.5293 0.7271 0.4133; 0.5316 0.2261 0.4113; 0.5258 0.9773 0.3997; 0.5202 0.4774 0.3970; 0.0546 0.7716 0.3878; 0.0561 0.2707 0.3857; 0.9494 0.0170 0.3346; 0.9526 0.5156 0.3337; 0.4794 0.7242 0.3255; 0.4738 0.2244 0.3242; 0.4746 0.9751 0.3061; 0.4790 0.4742 0.3038; 0.9590 0.7576 0.2984; 0.9529 0.2588 0.2964; 0.9929 0.9888 0.2425; 0.9963 0.4909 0.2416; 0.4926 0.7237 0.2373; 0.4879 0.2196 0.2363", "Nd": "0.2118 0.7083 0.7386; 0.7475 0.3517 0.7202", "Zr": "0.7185 0.9119 0.7188; 0.2586 0.1313 0.7100; 0.3097 0.8621 0.6260; 0.2873 0.3758 0.6246; 0.7384 0.8510 0.5363; 0.7180 0.3560 0.5320; 0.2638 0.8526 0.4463; 0.2600 0.3510 0.4441; 0.7367 0.8521 0.3564; 0.7341 0.3516 0.3552; 0.2512 0.8512 0.2676; 0.2510 0.3503 0.2664", "Hf": "0.7749 0.6311 0.6500; 0.7558 0.1390 0.6236; 0.2511 0.6136 0.5476; 0.2567 0.1046 0.5454; 0.7355 0.6044 0.4561; 0.7294 0.1020 0.4559; 0.2598 0.1025 0.3659; 0.2549 0.6040 0.3659; 0.7346 0.1060 0.2744; 0.7392 0.6062 0.2743"}}, "notes_on_the_results": {"doubts": ["The film with the dopants in the top layer is only metastable. Another, in which the bonds far from them change by 0.40 Å, lies 0.46 eV a cell lower in r²SCAN+rVV10. No barrier towards the lower film was calculated, so this one may only rest on a shoulder on the way there.", "With the host's own atoms put back, the film with the dopants in the second layer relaxes in PET-MAD to 1.64 eV over the undoped film, so its values probably include a lasting rearrangement of the host.", "The film with the dopants in the middle is only metastable. Another, in which the bonds far from them change by 0.35 Å, lies 0.35 eV a cell lower in r²SCAN+rVV10. No barrier towards the lower film was calculated, so this one may only rest on a shoulder on the way there.", "The undoped film may have such a lower form too, whether or not its own record has found one, so this doesn't show that the dopants cause it."]}, "run_times": ["a crystal's r²SCAN+rVV10 relaxation in VASP, with steps from PET-MAD, 2 runs (12 atoms): 281 to 473 s each on 16 vCPUs (AMD EPYC, Intel Xeon).", "a search of the faces with the learned potential PET-MAD, 4 runs (36 to 72 atoms): 195 to 496 s each on 16 vCPUs (AMD EPYC, Intel Xeon).", "a film's r²SCAN+rVV10 relaxation in VASP, with steps from PET-MAD, 21 runs (36 to 72 atoms): 628 to 2,429 s each on 16 vCPUs (AMD EPYC, Intel Xeon).", "a search of the dopants' sites with the learned potential PET-MAD, 12 runs (71 atoms): 320 to 846 s each on 32 vCPUs (AMD EPYC, Intel Xeon).", "a search of the dopants' sites with the learned potential PET-MAD, 8 runs (71 atoms): 35 to 162 s each on 8 vCPUs (AMD EPYC, Intel Xeon).", "a film's single points in VASP, in r²SCAN+rVV10, r²SCAN, PBEsol and the LDA, with Bader's charges by critic2, 4 runs (71 to 72 atoms): 1,483 to 1,940 s each on 16 vCPUs (AMD EPYC, Intel Xeon).", "a film's one-shot HSE06 single point in VASP, after one in r²SCAN+rVV10, 4 runs (71 to 72 atoms): 937 to 1,284 s each on 16 vCPUs (AMD EPYC).", "a crystal's single points in VASP, in r²SCAN+rVV10, r²SCAN, PBEsol and the LDA, with Bader's charges by critic2, 2 runs (5 to 24 atoms): 89 to 302 s each on 8 vCPUs (AMD EPYC).", "a crystal's one-shot HSE06 single point in VASP, after one in r²SCAN+rVV10 (24 atoms): 170 s on 16 vCPUs (AMD EPYC).", "a crystal's r²SCAN+rVV10 relaxation in VASP, with steps from PET-MAD (5 atoms): 235 s on 8 vCPUs (AMD EPYC).", "a crystal's one-shot HSE06 single point in VASP, after one in r²SCAN+rVV10, 2 runs (5 to 12 atoms): 54 to 135 s each on 8 vCPUs (AMD EPYC).", "a crystal's single points in VASP, in r²SCAN+rVV10, r²SCAN, PBEsol and the LDA, with Bader's charges by critic2 (12 atoms): 176 s on 16 vCPUs (AMD EPYC)."]}